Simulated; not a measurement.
{"formula": "Ta3Mn3C", "space_group": "I4_1md", "property": "electric field gradients and quadrupole couplings", "method": {"name": "r²SCAN", "program": "dft", "known_error": "In our tests on 74 crystals, none a known magnet or with a U, 83 quadrupole couplings lay typically 10% from the measured ones, but small ones can be far off, and in four salts with nearly degenerate d orbitals Fe's Mössbauer splittings were mostly 1.6 to 3 times too large."}, "notes": ["The gradients are for atoms at rest. Vzz is the tensor's principal value of largest size. A coupling is the size of eQVzz/h, for the isotope's tabulated quadrupole moment Q (Stone, IAEA, INDC(NDS)-0833, 2021). A site's number counts its element's sites in the structure's order.", "Spin–orbit coupling is left out, which can move the gradients at and beside Ta. In our tests it moved some heavy elements' by next to nothing, and Bi's in Bi₂Se₃ by over half.", "The gradients are those of the magnetic state, whose order, uneven filling of the orbitals or slight distortion can give a site a gradient or an asymmetry that the structure's symmetry forbids. Where it makes a site's atoms differ, the largest is given. An NQR line leaves out the hyperfine field of that order, which would split it.", "The remaining notes are on the crystal's structure and ground state.", "r²SCAN can give a metal moments that are too large, or that the real one lacks, and can choose the wrong order.", "r²SCAN's large moments on Mn made several metals' volumes over 5% too large in our tests."], "caution": "Some of these results are doubtful; see the notes after them.", "values": {"sites": {"Ta1": {"Vzz_1e21_V_per_m2": -20.2, "asymmetry": 0.19, "isotope": "181Ta", "quadrupole_coupling_size_MHz": 1550, "highest_NQR_line_MHz": 331}, "Ta2": {"Vzz_1e21_V_per_m2": -20.0, "asymmetry": 0.01, "isotope": "181Ta", "quadrupole_coupling_size_MHz": 1531, "highest_NQR_line_MHz": 328}, "Ta3": {"Vzz_1e21_V_per_m2": -24.1, "asymmetry": 0.4, "isotope": "181Ta", "quadrupole_coupling_size_MHz": 1847, "highest_NQR_line_MHz": 389}, "Mn1": {"Vzz_1e21_V_per_m2": -0.7, "asymmetry": 0.44, "Vzz_axis": "at 45° to its shortest bond (to Mn)", "isotope": "55Mn", "quadrupole_coupling_size_MHz": 5.56, "highest_NQR_line_MHz": 1.61}, "Mn2": {"Vzz_1e21_V_per_m2": 0.67, "asymmetry": 0.66, "Vzz_axis": "at 50° to its shortest bond (to Mn)", "isotope": "55Mn", "quadrupole_coupling_size_MHz": 5.33, "highest_NQR_line_MHz": 1.49}, "Mn3": {"Vzz_1e21_V_per_m2": -1.81, "asymmetry": 0.35, "Vzz_axis": "at 63° to its shortest bond (to Mn)", "isotope": "55Mn", "quadrupole_coupling_size_MHz": 14.5, "highest_NQR_line_MHz": 4.24}, "C": {"Vzz_1e21_V_per_m2": 0.25, "asymmetry": 0.56}}}, "structure": {"cell": {"a": 8.214, "c": 11.606}, "sites": [["Ta", "4a", 0, 0, 0], ["Ta", "4a", 0, 0, 0.3807], ["Ta", "16c", 0.1865, 0.1884, 0.1801], ["Mn", "8b", 0, 0.1675, 0.5961], ["Mn", "8b", 0, 0.2388, 0.8114], ["Mn", "8b", 0, 0.3414, 0.0049], ["C", "8b", 0, 0.2466, 0.3063]], "relaxed_in": "r²SCAN", "starting_structure": "a guess, made by putting other elements into a known structure and scaling its cell"}, "ground_state": {"method": "r²SCAN", "program": "dft", "energy_above_hull_meV_per_atom": 20, "magnetic_order": "ferrimagnetic"}, "notes_on_the_results": {"notes": ["By Löwdin's projections, Mn1's d orbitals hold 5.67 electrons, and dxy + dx²−y² − (dxz + dyz)/2 − dz² is +0.03, with z along the axis of Vzz; Mn2's d orbitals hold 5.72 electrons, and dxy + dx²−y² − (dxz + dyz)/2 − dz² is −0.02, with z along the axis of Vzz; Mn3's d orbitals hold 5.67 electrons, and dxy + dx²−y² − (dxz + dyz)/2 − dz² is −0.06, with z along the axis of Vzz. These counts move charge from anions to cations, so they compare only between sites with like neighbours, and to about 0.03 electron. A positive imbalance makes Vzz more positive, but uneven p orbitals, which aren't counted, often outweigh it.", "At Ta1, Ta2, Ta3 and C, a coarser mesh of k-points may change the gradient by up to a quarter, or by 0.04 × 10²¹ V/m² where it is small.", "The remaining notes are on the crystal's structure and ground state.", "The crystal's relaxation began in space group Fd-3m with 28 atoms in the primitive cell, and didn't keep that symmetry."]}, "run_times": {"this_property": ["r²SCAN single point with electric field gradients, 2 runs (28 atoms, spin-polarised): 1.7 min (5×5×5 k-mesh) and 5.8 min (7×7×7 k-mesh) on 16 vCPUs (Intel Xeon).", "r²SCAN single point (28 atoms, 6×6×6 k-mesh, spin-polarised): 3.3 min on 16 vCPUs (Intel Xeon).", "Together these used 2.9 vCPU-hours."]}}